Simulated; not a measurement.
{"formula": "Rb3CeSm3S8", "space_group": "R-3m", "property": "electric field gradients and quadrupole couplings", "method": {"name": "r²SCAN+rVV10", "program": "our DFT code", "known_error": "In our tests on 74 crystals, 83 quadrupole couplings of various elements lay typically 10% from the measured ones, and within 25% four times in five, though small ones can be far off."}, "notes": ["The gradients are for atoms at rest. Vzz is the tensor's principal value of largest size. A coupling is the size of eQVzz/h, for the isotope's tabulated quadrupole moment Q (Stone, IAEA, INDC(NDS)-0833, 2021). A site's number counts its element's sites in the structure's order.", "Spin–orbit coupling is left out, which can move the gradients at and beside Ce. In our tests it moved some heavy elements' by next to nothing, and Bi's in Bi₂Se₃ by over half.", "Any hyperfine field from the 4f moments of Sm is left out.", "The remaining notes are on the crystal's structure and ground state.", "Sm is calculated as trivalent, with its 4f electrons held in the core, so their moment and levels are left out. Its PAW file is pslibrary's, regenerated with an added f projector that was set by agreement with VASP.", "r²SCAN leaves the 4f electron of trivalent Ce at the Fermi level, which can make an insulator a metal. A partly filled 4f shell has several states in r²SCAN, and a calculation can end in one that is up to 0.1 eV per atom above the lowest. Sm's empty 4f level may really lie below the conduction band, and narrow the gap.", "The gap in r²SCAN+rVV10 is typically 20 to 30% too narrow, by our tests."], "caution": "The crystal's structure or ground state is in some doubt; see the notes after the results.", "values": {"sites": {"Rb": {"Vzz_1e21_V_per_m2": -5.53, "asymmetry": 0.37, "Vzz_axis": "along c", "isotope": "87Rb", "quadrupole_coupling_size_MHz": 17.8, "highest_NQR_line_MHz": 9.12}, "Ce": {"Vzz_1e21_V_per_m2": 7.4, "asymmetry": 0.0}, "Sm": {"Vzz_1e21_V_per_m2": null}, "S1": {"Vzz_1e21_V_per_m2": 0.43, "asymmetry": 0.0, "isotope": "33S", "quadrupole_coupling_size_MHz": 0.72, "highest_NQR_line_MHz": 0.36}, "S2": {"Vzz_1e21_V_per_m2": -0.31, "asymmetry": 0.79, "isotope": "33S", "quadrupole_coupling_size_MHz": 0.517, "highest_NQR_line_MHz": 0.284}}}, "structure": {"cell": {"a": 8.202, "c": 23.118}, "sites": [["Rb", "9d", 0.5, 0, 0.5], ["Ce", "3a", 0, 0, 0], ["Sm", "9e", 0.5, 0, 0], ["S", "6c", 0, 0, 0.268], ["S", "18h", 0.1628, 0.8372, 0.0636]], "relaxed_in": "r²SCAN+rVV10", "starting_structure": "a calculated one from the Alexandria database"}, "ground_state": {"method": "r²SCAN+rVV10", "program": "our DFT code", "energy_above_hull_meV_per_atom": 27, "magnetic_order_without_the_4f_moments_of_Sm": "none"}, "notes_on_the_results": {"notes": ["In 10²¹ V/m², Vzz comes out as +5.64 (asymmetry 0.17) at Sm. That isn't given as a value, since the 4f electrons are frozen as a round shell, which leaves out their own gradient.", "The remaining notes are on the crystal's structure and ground state.", "Its Ce comes out tetravalent, with no moment, which is doubtful in a compound without N, O, F or Cl: in our tests Ce was trivalent in all 30 such compounds that had a gap and a measured structure, though most of their formulas ask for that. So the real crystal, if it exists, may have moments on Ce, and then a narrower gap or none, whatever the method's usual error."]}, "run_times": {"this_property": ["Our DFT code, r²SCAN+rVV10 single point with electric field gradients (15 atoms, 108 k-points): 18 s on 4 vCPUs (AMD EPYC)."]}}